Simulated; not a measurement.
{"formula": "Tl3Mn2ScSe6", "space_group": "C2/m", "property": "plasma frequency and Fermi velocity", "method": {"name": "r²SCAN", "program": "The DFT code and BoltzTraP2 26.3.1", "known_error": "In our tests on 28 metals, its plasma frequencies missed the measured ones by 13% in the median and were mostly too high, most of all in the magnets Fe and FeSn, at 1.7 and 2.6 times the measured."}, "notes": ["BoltzTraP2 interpolated the bands from 1464 irreducible k-points. The sums over the Fermi surface are at 300 K, without spin–orbit coupling. The plasma frequency is Drude's, unscreened. All electrons are taken to have one mean free path λ, which isn't calculated. Correlations that make electrons heavier are left out.", "These are the figures of the magnetic order that is given, and can change much with that order.", "The remaining notes are on the crystal's structure and ground state.", "Without a U, r²SCAN can turn an insulating sulfide or selenide with moments into a metal, as r²SCAN did GaV₄S₈ in our tests, though most such metals had no gap in HSE06 either.", "r²SCAN can give a metal moments that are too large, or that the real one lacks, and can choose the wrong order."], "structure": {"cell": {"a": 6.767, "b": 11.688, "c": 7.806, "beta": 106.51}, "sites": [["Tl", "2a", 0, 0, 0], ["Tl", "4g", 0, 0.3383, 0], ["Mn", "4h", 0, 0.1673, 0.5], ["Sc", "2d", 0, 0.5, 0.5], ["Se", "4i", 0.2192, 0, 0.688], ["Se", "8j", 0.2347, 0.3284, 0.6929]], "relaxed_in": "r²SCAN", "starting_structure": "a calculated one from the Alexandria database"}, "values": {"plasma_frequency_eV": 2.01, "rms_fermi_velocity_1e5_m_per_s": 3.1, "resistivity_times_mean_free_path_1e-16_ohm_m2": 43.5, "lowest_plasma_frequency_eV": 1.6, "highest_plasma_frequency_eV": 2.48, "resistivity_times_mean_free_path_along_best_axis_1e-16_ohm_m2": 30.3, "resistivity_times_mean_free_path_along_worst_axis_1e-16_ohm_m2": 60.9, "spin_polarisation_of_current_percent": 52}, "ground_state": {"method": "r²SCAN", "program": "dft", "energy_above_hull_meV_per_atom": 31, "magnetic_order": "ferromagnetic"}, "notes_on_the_results": {"notes": ["The plasma frequency is 2.48 eV at 12° from c, 1.84 at 12° from the normal to the bc plane and 1.60 along b, with a root mean square of 2.01.", "The resistivity times λ is 30.3 × 10⁻¹⁶ Ω m² at 11° from [10−1], 51.1 at 19° from [101] and 60.9 along b, with a harmonic mean of 43.5.", "The mean plasma frequency is 1.75 eV for the majority spin and 0.99 eV for the minority spin, which add in squares. In these sums the two spins have 0.37 and 0.02 states per eV and atom, with root-mean-square velocities of 2.78 and 6.25 × 10⁵ m/s. With one relaxation time, the current's spin polarisation is 52%, in favour of the majority spin."]}, "run_times": {"this_property": ["r²SCAN single point with band energies, 9 runs (12 atoms, 384 k-points, spin-polarised): from 28 s (bands at 198 k-points) to 2.9 min (bands at 488 k-points) on 16 vCPUs, summing to 14 min.", "BoltzTraP2, band interpolation and Boltzmann transport, 4 runs (12 atoms, 6 bands): from 4 s (546 irreducible k-points) to 13 s (1,464 irreducible k-points) on 4 vCPUs (AMD EPYC), summing to 28 s.", "Together these used 3.8 vCPU-hours."]}}